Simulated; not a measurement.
{"formula": "Zr(SO4)2", "space_group": "Pnma", "property": "Seebeck coefficient against doping and temperature", "of": {"carriers": "holes"}, "method": {"name": "Boltzmann equation at a constant relaxation time, on HSE06's bands with spin–orbit coupling, as our own script fitted them to its levels and r²SCAN's", "program": "The DFT code and BoltzTraP2 26.3.1", "known_error": "In our only tests with gaps over 1 eV in r²SCAN, on three oxides and TiCoSb, whose gaps reach 2.2 eV, it fell short of all 14 measured coefficients, typically by a third. Our checks add no k-points between the lines that a note describes, so a value can occasionally be off by several times what they show, above all where many bands cross near an edge, as in a supercell."}, "notes": ["Each mass is that of one parabolic band with as many holes and the same conductivity or Seebeck coefficient.", "The values without an axis are for grains of all orientations side by side.", "While one sign of carrier conducts, the coefficient depends on how the relaxation time changes with energy, and not on its length. The second set of values has scattering in proportion to the density of states, which in doped crystals missed measurements by more, nearly always falling short, and sometimes had the wrong sign.", "Doping only moves the Fermi level in the static crystal's bands, which is crude at 10²¹ per cm³. Phonon drag and polarons are left out, and whether the crystal can be so doped or so heated isn't calculated.", "The remaining notes are on the crystal's structure and ground state.", "The gap in r²SCAN is typically 20 to 30% too narrow, by our tests."], "caution": "Some of these results are doubtful; see the notes after them.", "structure": {"cell": {"a": 8.628, "b": 5.472, "c": 10.974}, "sites": [["Zr", "4c", 0.2448, 0.25, 0.1038], ["S", "4c", 0.1469, 0.25, 0.4075], ["S", "4c", 0.4989, 0.25, 0.6553], ["O", "4c", 0.0693, 0.25, 0.9675], ["O", "4c", 0.1081, 0.25, 0.747], ["O", "4c", 0.2613, 0.25, 0.3081], ["O", "4c", 0.4879, 0.25, 0.1428], ["O", "8d", 0.1052, 0.5334, 0.1622], ["O", "8d", 0.1672, 0.0297, 0.4825]], "relaxed_in": "r²SCAN", "starting_structure": "a calculated one from the Materials Project"}, "values": {"net_doping_per_cm3": [1e+18, 1e+19, 1e+20, 1e+21], "seebeck_coefficient_microvolt_per_K": {"300 K": [754, 555, 359, 176], "600 K": [831, 633, 435, 239], "900 K": [864, 666, 468, 269]}, "seebeck_coefficient_with_scattering_by_density_of_states_microvolt_per_K": {"300 K": [666, 467, 271, 97], "600 K": [778, 580, 382, 192], "900 K": [834, 636, 438, 244]}, "seebeck_coefficient_by_axis_microvolt_per_K": {"a": {"300 K": [743, 544, 349, 170], "600 K": [826, 627, 429, 233], "900 K": [859, 660, 462, 264]}, "b": {"300 K": [746, 548, 352, 169], "600 K": [826, 628, 430, 234], "900 K": [862, 664, 466, 268]}, "c": {"300 K": [802, 604, 406, 209], "600 K": [null, null, null, null], "900 K": [null, null, null, null]}}, "conductivity_over_relaxation_time_1e18_per_ohm_m_s": {"300 K": [0.0039, 0.039, 0.38, 3.2], "600 K": [0.0022, 0.022, 0.22, 2.1], "900 K": [0.0016, 0.016, 0.16, 1.5]}, "conductivity_over_relaxation_time_by_axis_1e18_per_ohm_m_s": {"a": {"300 K": [0.0028, 0.028, 0.27, 2.2], "600 K": [0.0015, 0.015, 0.15, 1.4], "900 K": [0.0011, 0.011, 0.11, 1.0]}, "b": {"300 K": [0.0071, 0.07, 0.69, 5.7], "600 K": [0.0039, 0.039, 0.38, 3.5], "900 K": [0.0028, 0.028, 0.28, 2.6]}, "c": {"300 K": [0.0017, 0.017, 0.17, 1.7], "600 K": [null, null, null, null], "900 K": [null, null, null, null]}}, "fermi_level_below_the_valence_band_top_eV": {"300 K": [-0.17, -0.11, -0.05, 0.02], "600 K": [-0.4, -0.28, -0.16, -0.04], "900 K": [-0.65, -0.47, -0.29, -0.11]}, "conductivity_mass_in_electron_masses": {"300 K": [7.3, 7.3, 7.5, 8.8], "600 K": [13, 13, 13, 14], "900 K": [17, 17, 17, 18]}, "seebeck_mass_in_electron_masses": {"300 K": [7.5, 7.5, 7.6, 7.8], "600 K": [6.8, 6.8, 6.8, 6.7], "900 K": [5.9, 5.9, 5.9, 5.7]}, "highest_power_factor_over_relaxation_time_1e10_W_per_m_K2_s": {"300 K": 9.9, "600 K": 12, "900 K": 11}, "doping_at_that_power_factor_per_cm3": {"300 K": 1e+21, "600 K": 1e+21, "900 K": 1e+21}, "seebeck_coefficient_at_that_power_factor_microvolt_per_K": {"300 K": 176, "600 K": 239, "900 K": 269}, "gap_of_these_bands_eV": 5.49}, "ground_state": {"method": "r²SCAN", "program": "dft", "energy_above_hull_meV_per_atom": 0, "magnetic_order": "none"}, "notes_on_the_results": {"notes": ["The holes are so heavy that they may hop rather than move in bands, which the calculation assumes.", "The bands are r²SCAN's, corrected by a fit to HSE06's own levels at 36 k-points. Near the edges the fit misses a point that is left out of it by about 1 meV, on average.", "The bands have a gap of 5.49 eV, against a gap of 4.28 eV in r²SCAN with spin–orbit coupling.", "Within 0.3 eV of their top, the valence bands have maxima at Γ (one valley), at the zone-boundary point k = (0, 0, 0.5) (one valley, 0.01 eV lower), at a point near k = (0.5, 0.26, 0) (2 valleys, 0.05 eV lower), at Γ (one valley, 0.06 eV lower) and further off at other points. Here k is in the reciprocal axes of the conventional cell. Valleys with a barrier of under 15 meV between them count as one. Where two bands cross, the interpolation can make the crossing look like a valley.", "The sums count the calculated bands' states within 1.2 eV of the band edges, with BoltzTraP2's limit on the Fermi function's argument (fd._FD_XMAX) set to 60. For the second set, our script finds the mean squared velocity at each energy in bins of 0.005 meV, on up to eight randomly shifted k-meshes.", "BoltzTraP2 interpolated the bands from 253 k-points that symmetry leaves distinct, and misses further points near the edges by about 2 meV. The crystal's lattice planes lie up to 11.0 Å apart, so each k-point near a band edge was put on a line of 12 across the zone, at right angles to those planes. As a check, the sums were repeated with lines of half as many, and with a Fourier series that is smoother from one line to the next, each time with other random shifts. That changes the given tables of Seebeck coefficients and conductivities by 5% or less, with a coefficient's size taken as at least 86 μV/K and at most 500. Any that it changes by over 5%, or doesn't give, is null, as is an axis's coefficient wherever its conductivity is. So is any mass or power factor that rests on one, or itself changes by over 10%, or whose best doping isn't settled.", "The highest power factor is sought among the dopings of 10¹⁷ to 10²¹ per cm³ that give the coefficient the carriers' own sign, and leave the Fermi level within 0.5 eV of the gap. At 300, 600 and 900 K it is still rising at one of those limits."]}, "run_times": {"this_property": ["r²SCAN+SOC single point with band energies, 7 runs (44 atoms, 24 k-points): from 32 s (bands at 6 k-points) to 61 s (bands at 33 k-points) on 16 vCPUs (AMD EPYC), summing to 5.3 min.", "Gaussian-process model of a hybrid's correction to the bands, 3 runs: 1 to 2 s each on 4 vCPUs (Intel Xeon), summing to 4 s.", "HSE06+SOC single point with band energies, 5 runs (44 atoms, 12 k-points, bands at 6 k-points, light settings): 6.7 to 8.1 min each on 8 vCPUs (AMD EPYC), summing to 38 min.", "r²SCAN+SOC single point with band energies, 3 runs (44 atoms, 24 k-points): from 3.3 min to 5.3 min (both of those: bands at 53 k-points) on 16 vCPUs (Intel Xeon), summing to 14 min.", "BoltzTraP2, band interpolation and Boltzmann transport, 3 runs (44 atoms, 28 bands): from 34 s (253 irreducible k-points) to 37 s (166 irreducible k-points) on 4 vCPUs (AMD EPYC), summing to 1.8 min.", "BoltzTraP2, band interpolation and search for valleys (44 atoms, 28 bands, 101 irreducible k-points): 5 s on 4 vCPUs (AMD EPYC).", "Together these used 10 vCPU-hours."]}}